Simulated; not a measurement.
{"material": "amorphous Ho₀.₇Ta₀.₃O₁.₈ on GaN", "family": "amorphous insulators on GaN and silicon carbide", "design": {"channel": "GaN", "host": "Ho", "guest": "Ta", "share": 0.3, "nitrogen": 0}, "what": "one periodic stack of amorphous Ho₀.₇Ta₀.₃O₁.₈ and GaN(0001), with two interfaces", "formula": "Ga120Ho25Ta11H18N120O74", "method": "Quenched from the melt with the learned potential PET-MAD, and partly relaxed in r²SCAN (our DFT code) with the channel's inner planes held. The barriers use this stack's line-up, HSE06 edges for the channel, and dielectric-dependent PBE0 edges for the vibrating glass. The channel is two mirrored halves, whose backs are capped with hydrogen and face each other across a gap.", "check_against_measurements": {"summary": "Barriers for holes were compared with 18 photoemission values from three groups, mostly of simple oxides on GaN. A change of insulator within one group's values was 0.63 eV off, against 1.03 eV for predicting no change, but among the metal oxides alone it was hardly better than predicting no change. Barriers for electrons failed the same check (1.6 eV off, no better than no change), and oxynitrides, the interface's own dipole and the other properties are unchecked.", "properties": {"barrier for holes": {"bar": "missed, with an error in a change of 0.63 eV, where 0.5 was allowed and predicting no change gives 1.03", "least_change_taken_as_resolved": "0.65 eV"}}, "failed": {"barrier for electrons": "an error in a change of 1.63 eV, against a bar of 0.50 and 1.60 for predicting no change"}}, "known_limit": "Against 12 measured cases on GaN and SiC, ten of this method's conduction edges were within about 0.8 eV, as often high as low. MgO's was about 3 eV too low, and that of an oxide of Al and Ti 1.5 eV too high. So a change in the barrier for electrons between insulators was no better than predicting none. Where our DFT code holds a lanthanide's 4f shell in the core, it uses pslibrary's PAW files with an added f projector. That projector was set by agreement with VASP, so a repeat in VASP isn't wholly independent.", "caveats": ["The learned potential treated Ho as Y. DFT has Ho with its 4f shell in the core, so the edges leave out any 4f levels.", "By our own rule, a cell is partly crystallised if its cations' strongest Bragg peak is over half a perfect crystal's. Glassy ones have 0.15 to 0.4 of it, and some lie between.", "The hybrid's gaps of these glasses can miss those of real films by about 2 eV either way. Silica's is 9.9 eV against a measured 8.9 (Afanas'ev and Stesmans, 2000), and MgO's barriers on GaN are 2.3 eV for holes and 0.1 for electrons, against a measured 1.2 and 2.8 (Supardan and colleagues, 2019)."], "quench_ps": 13.8, "partly_crystallised": false, "strongest_bragg_peak_of_the_cations": 0.271, "barriers_ev": {"electrons": 1.698, "holes": 1.194}, "r2scan_gap_at_one_k_point_ev": 2.192, "largest_force_left_ev_angstrom": 0.191, "structure_from_learned_potential": {"lattice_angstrom": [[9.567, 5.524, 0.0], [-9.567, 5.524, 0.0], [0.0, 0.0, 45.644]], "sites_fractional": [["Ga", 0.0093, 0.5095, 0.6165], ["Ga", 0.1702, 0.8468, 0.616], ["Ga", 0.9985, 0.003, 0.6132], ["Ga", 0.1666, 0.3381, 0.6147], ["Ga", 0.3323, 0.6713, 0.6157], ["Ga", 0.3341, 0.1756, 0.6157], ["Ga", 0.497, 0.5069, 0.6144], ["Ga", 0.6695, 0.8375, 0.6139], ["Ga", 0.5005, 0.0014, 0.6122], ["Ga", 0.6626, 0.3396, 0.614], ["Ga", 0.8413, 0.6692, 0.6162], ["Ga", 0.8299, 0.1704, 0.6172], ["N", 0.1685, 0.6768, 0.6016], ["N", 0.3357, 0.0103, 0.6006], ["N", 0.1677, 0.1713, 0.6008], ["N", 0.3312, 0.5052, 0.6004], ["N", 0.5004, 0.8327, 0.5999], ["N", 0.4985, 0.3397, 0.6007], ["N", 0.6712, 0.6684, 0.6017], ["N", 0.8327, 0.0076, 0.6006], ["N", 0.6664, 0.174, 0.6011], ["N", 0.8367, 0.5006, 0.602], ["N", 0.0011, 0.837, 0.6002], ["N", 0.9985, 0.3376, 0.602], ["Ga", 0.167, 0.6681, 0.5585], ["Ga", 0.333, 0.0012, 0.5579], ["Ga", 0.1672, 0.1674, 0.5579], ["Ga", 0.3329, 0.5008, 0.5578], ["Ga", 0.4997, 0.8323, 0.5575], ["Ga", 0.4994, 0.3336, 0.5577], ["Ga", 0.6678, 0.6668, 0.5584], ["Ga", 0.8331, 0.0015, 0.5579], ["Ga", 0.6675, 0.1679, 0.558], ["Ga", 0.8344, 0.5003, 0.5584], ["Ga", 0.0003, 0.8334, 0.5579], ["Ga", 0.9993, 0.3337, 0.5587], ["N", 0.0, 0.5, 0.5438], ["N", 0.1667, 0.8333, 0.5438], ["N", 0.0, 0.0, 0.5438], ["N", 0.1667, 0.3333, 0.5438], ["N", 0.3333, 0.6667, 0.5438], ["N", 0.3333, 0.1667, 0.5438], ["N", 0.5, 0.5, 0.5438], ["N", 0.6667, 0.8333, 0.5438], ["N", 0.5, 0.0, 0.5438], ["N", 0.6667, 0.3333, 0.5438], ["N", 0.8333, 0.6667, 0.5438], ["N", 0.8333, 0.1667, 0.5438], ["Ga", 0.0, 0.5, 0.5009], ["Ga", 0.1667, 0.8333, 0.5009], ["Ga", 0.0, 0.0, 0.5009], ["Ga", 0.1667, 0.3333, 0.5009], ["Ga", 0.3333, 0.6667, 0.5009], ["Ga", 0.3333, 0.1667, 0.5009], ["Ga", 0.5, 0.5, 0.5009], ["Ga", 0.6667, 0.8333, 0.5009], ["Ga", 0.5, 0.0, 0.5009], ["Ga", 0.6667, 0.3333, 0.5009], ["Ga", 0.8333, 0.6667, 0.5009], ["Ga", 0.8333, 0.1667, 0.5009], ["N", 0.1667, 0.6667, 0.4869], ["N", 0.3333, 1.0, 0.4869], ["N", 0.1667, 0.1667, 0.4869], ["N", 0.3333, 0.5, 0.4869], ["N", 0.5, 0.8333, 0.4869], ["N", 0.5, 0.3333, 0.4869], ["N", 0.6667, 0.6667, 0.4869], ["N", 0.8333, 1.0, 0.4869], ["N", 0.6667, 0.1667, 0.4869], ["N", 0.8333, 0.5, 0.4869], ["N", 0.0, 0.8333, 0.4869], ["N", 1.0, 0.3333, 0.4869], ["Ga", 0.1667, 0.6667, 0.444], ["Ga", 0.3333, 1.0, 0.444], ["Ga", 0.1667, 0.1667, 0.444], ["Ga", 0.3333, 0.5, 0.444], ["Ga", 0.5, 0.8333, 0.444], ["Ga", 0.5, 0.3333, 0.444], ["Ga", 0.6667, 0.6667, 0.444], ["Ga", 0.8333, 1.0, 0.444], ["Ga", 0.6667, 0.1667, 0.444], ["Ga", 0.8333, 0.5, 0.444], ["Ga", 0.0, 0.8333, 0.444], ["Ga", 1.0, 0.3333, 0.444], ["N", 0.0, 0.5, 0.43], ["N", 0.1667, 0.8333, 0.43], ["N", 0.0, 0.0, 0.43], ["N", 0.1667, 0.3333, 0.43], ["N", 0.3333, 0.6667, 0.43], ["N", 0.3333, 0.1667, 0.43], ["N", 0.5, 0.5, 0.43], ["N", 0.6667, 0.8333, 0.43], ["N", 0.5, 0.0, 0.43], ["N", 0.6667, 0.3333, 0.43], ["N", 0.8333, 0.6667, 0.43], ["N", 0.8333, 0.1667, 0.43], ["Ga", 0.0, 0.5, 0.3871], ["Ga", 0.1667, 0.8333, 0.3871], ["Ga", 0.0, 0.0, 0.3871], ["Ga", 0.1667, 0.3333, 0.3871], ["Ga", 0.3333, 0.6667, 0.3871], ["Ga", 0.3333, 0.1667, 0.3871], ["Ga", 0.5, 0.5, 0.3871], ["Ga", 0.6667, 0.8333, 0.3871], ["Ga", 0.5, 0.0, 0.3871], ["Ga", 0.6667, 0.3333, 0.3871], ["Ga", 0.8333, 0.6667, 0.3871], ["Ga", 0.8333, 0.1667, 0.3871], ["N", 0.1667, 0.6667, 0.3731], ["N", 0.3333, 1.0, 0.3731], ["N", 0.1667, 0.1667, 0.3731], ["N", 0.3333, 0.5, 0.3731], ["N", 0.5, 0.8333, 0.3731], ["N", 0.5, 0.3333, 0.3731], ["N", 0.6667, 0.6667, 0.3731], ["N", 0.8333, 1.0, 0.3731], ["N", 0.6667, 0.1667, 0.3731], ["N", 0.8333, 0.5, 0.3731], ["N", 0.0, 0.8333, 0.3731], ["N", 1.0, 0.3333, 0.3731], ["H", 0.3333, 1.0, 0.3507], ["H", 0.1667, 0.1667, 0.3507], ["H", 0.3333, 0.5, 0.3507], ["H", 0.5, 0.8333, 0.3507], ["H", 0.6667, 0.6667, 0.3507], ["H", 0.6667, 0.1667, 0.3507], ["H", 0.8333, 0.5, 0.3507], ["H", 0.0, 0.8333, 0.3507], ["H", 1.0, 0.3333, 0.3507], ["Ga", 0.9989, 0.4994, 0.0015], ["Ga", 0.1707, 0.8342, 0.9977], ["Ga", 0.9998, 0.9974, 0.9989], ["Ga", 0.1646, 0.3367, 0.9983], ["Ga", 0.333, 0.6626, 0.9983], ["Ga", 0.3348, 0.1665, 0.0071], ["Ga", 0.5022, 0.5039, 0.9998], ["Ga", 0.6695, 0.8325, 0.9995], ["Ga", 0.5041, 0.9991, 0.9993], ["Ga", 0.6708, 0.3323, 0.0012], ["Ga", 0.8359, 0.667, 0.0003], ["Ga", 0.8359, 0.1635, 0.0011], ["N", 0.1701, 0.6684, 0.0134], ["N", 0.3366, 0.0, 0.0141], ["N", 0.1666, 0.1681, 0.0124], ["N", 0.3336, 0.4982, 0.0137], ["N", 0.5002, 0.8296, 0.013], ["N", 0.5017, 0.3355, 0.0138], ["N", 0.6687, 0.6672, 0.0143], ["N", 0.8355, 0.9967, 0.0147], ["N", 0.6685, 0.1645, 0.0146], ["N", 0.8335, 0.5004, 0.0152], ["N", 0.0051, 0.8349, 0.0135], ["N", 0.9991, 0.3316, 0.0148], ["Ga", 0.1677, 0.6673, 0.0563], ["Ga", 0.3336, 0.9978, 0.0573], ["Ga", 0.1645, 0.167, 0.0569], ["Ga", 0.3332, 0.5001, 0.0564], ["Ga", 0.5001, 0.8322, 0.0562], ["Ga", 0.502, 0.3356, 0.0575], ["Ga", 0.6674, 0.6674, 0.0568], ["Ga", 0.8333, 0.9991, 0.057], ["Ga", 0.667, 0.166, 0.057], ["Ga", 0.8339, 0.5006, 0.0573], ["Ga", 0.001, 0.8336, 0.0562], ["Ga", 0.9998, 0.3331, 0.057], ["N", 0.0, 0.5, 0.0709], ["N", 0.1667, 0.8333, 0.0709], ["N", 0.0, 0.0, 0.0709], ["N", 0.1667, 0.3333, 0.0709], ["N", 0.3333, 0.6667, 0.0709], ["N", 0.3333, 0.1667, 0.0709], ["N", 0.5, 0.5, 0.0709], ["N", 0.6667, 0.8333, 0.0709], ["N", 0.5, 0.0, 0.0709], ["N", 0.6667, 0.3333, 0.0709], ["N", 0.8333, 0.6667, 0.0709], ["N", 0.8333, 0.1667, 0.0709], ["Ga", 0.0, 0.5, 0.1138], ["Ga", 0.1667, 0.8333, 0.1138], ["Ga", 0.0, 0.0, 0.1138], ["Ga", 0.1667, 0.3333, 0.1138], ["Ga", 0.3333, 0.6667, 0.1138], ["Ga", 0.3333, 0.1667, 0.1138], ["Ga", 0.5, 0.5, 0.1138], ["Ga", 0.6667, 0.8333, 0.1138], ["Ga", 0.5, 0.0, 0.1138], ["Ga", 0.6667, 0.3333, 0.1138], ["Ga", 0.8333, 0.6667, 0.1138], ["Ga", 0.8333, 0.1667, 0.1138], ["N", 0.1667, 0.6667, 0.1278], ["N", 0.3333, 1.0, 0.1278], ["N", 0.1667, 0.1667, 0.1278], ["N", 0.3333, 0.5, 0.1278], ["N", 0.5, 0.8333, 0.1278], ["N", 0.5, 0.3333, 0.1278], ["N", 0.6667, 0.6667, 0.1278], ["N", 0.8333, 1.0, 0.1278], ["N", 0.6667, 0.1667, 0.1278], ["N", 0.8333, 0.5, 0.1278], ["N", 0.0, 0.8333, 0.1278], ["N", 1.0, 0.3333, 0.1278], ["Ga", 0.1667, 0.6667, 0.1707], ["Ga", 0.3333, 1.0, 0.1707], ["Ga", 0.1667, 0.1667, 0.1707], ["Ga", 0.3333, 0.5, 0.1707], ["Ga", 0.5, 0.8333, 0.1707], ["Ga", 0.5, 0.3333, 0.1707], ["Ga", 0.6667, 0.6667, 0.1707], ["Ga", 0.8333, 1.0, 0.1707], ["Ga", 0.6667, 0.1667, 0.1707], ["Ga", 0.8333, 0.5, 0.1707], ["Ga", 0.0, 0.8333, 0.1707], ["Ga", 1.0, 0.3333, 0.1707], ["N", 0.0, 0.5, 0.1847], ["N", 0.1667, 0.8333, 0.1847], ["N", 0.0, 0.0, 0.1847], ["N", 0.1667, 0.3333, 0.1847], ["N", 0.3333, 0.6667, 0.1847], ["N", 0.3333, 0.1667, 0.1847], ["N", 0.5, 0.5, 0.1847], ["N", 0.6667, 0.8333, 0.1847], ["N", 0.5, 0.0, 0.1847], ["N", 0.6667, 0.3333, 0.1847], ["N", 0.8333, 0.6667, 0.1847], ["N", 0.8333, 0.1667, 0.1847], ["Ga", 0.0, 0.5, 0.2276], ["Ga", 0.1667, 0.8333, 0.2276], ["Ga", 0.0, 0.0, 0.2276], ["Ga", 0.1667, 0.3333, 0.2276], ["Ga", 0.3333, 0.6667, 0.2276], ["Ga", 0.3333, 0.1667, 0.2276], ["Ga", 0.5, 0.5, 0.2276], ["Ga", 0.6667, 0.8333, 0.2276], ["Ga", 0.5, 0.0, 0.2276], ["Ga", 0.6667, 0.3333, 0.2276], ["Ga", 0.8333, 0.6667, 0.2276], ["Ga", 0.8333, 0.1667, 0.2276], ["N", 0.1667, 0.6667, 0.2416], ["N", 0.3333, 1.0, 0.2416], ["N", 0.1667, 0.1667, 0.2416], ["N", 0.3333, 0.5, 0.2416], ["N", 0.5, 0.8333, 0.2416], ["N", 0.5, 0.3333, 0.2416], ["N", 0.6667, 0.6667, 0.2416], ["N", 0.8333, 1.0, 0.2416], ["N", 0.6667, 0.1667, 0.2416], ["N", 0.8333, 0.5, 0.2416], ["N", 0.0, 0.8333, 0.2416], ["N", 1.0, 0.3333, 0.2416], ["H", 0.3333, 1.0, 0.264], ["H", 0.1667, 0.1667, 0.264], ["H", 0.3333, 0.5, 0.264], ["H", 0.5, 0.8333, 0.264], ["H", 0.6667, 0.6667, 0.264], ["H", 0.6667, 0.1667, 0.264], ["H", 0.8333, 0.5, 0.264], ["H", 0.0, 0.8333, 0.264], ["H", 1.0, 0.3333, 0.264], ["O", 0.5997, 0.5355, 0.7098], ["Ta", 0.1109, 0.4757, 0.9339], ["O", 0.6894, 0.8353, 0.7118], ["Ho", 0.6023, 0.1962, 0.7407], ["O", 0.7849, 0.1488, 0.7481], ["Ho", 0.0824, 0.7201, 0.6869], ["O", 0.9177, 0.046, 0.8541], ["O", 0.0318, 0.5247, 0.659], ["O", 0.6685, 0.3257, 0.9615], ["O", 0.0974, 0.8706, 0.8844], ["O", 0.5749, 0.0331, 0.7077], ["O", 0.9845, 0.3059, 0.7034], ["Ta", 0.3509, 0.8347, 0.8273], ["O", 0.1159, 0.5766, 0.7268], ["O", 0.1884, 0.8844, 0.6559], ["O", 0.3023, 0.7433, 0.8622], ["Ta", 0.4526, 0.5994, 0.9273], ["Ta", 0.5133, 0.3849, 0.6812], ["O", 0.4767, 0.0362, 0.9017], ["O", 0.1261, 0.3127, 0.8508], ["O", 0.1496, 0.3591, 0.9593], ["O", 0.9979, 0.7739, 0.7747], ["O", 0.9887, 0.9934, 0.958], ["O", 0.8458, 0.7462, 0.8465], ["O", 0.3155, 0.9263, 0.784], ["Ta", 0.8025, 0.355, 0.8145], ["O", 0.1071, 0.0014, 0.83], ["O", 0.7851, 0.3915, 0.7236], ["Ho", 0.9775, 0.362, 0.7491], ["O", 0.2821, 0.481, 0.9081], ["O", 0.9356, 0.7487, 0.7155], ["O", 0.9645, 0.0264, 0.71], ["O", 0.4014, 0.6538, 0.7146], ["O", 0.6639, 0.4107, 0.8225], ["Ho", 0.9339, 0.9184, 0.7512], ["O", 0.6483, 0.3697, 0.6571], ["O", 0.1902, 0.8536, 0.958], ["O", 0.4118, 0.0345, 0.8386], ["Ta", 0.5711, 0.677, 0.7354], ["O", 0.2812, 0.8561, 0.7112], ["Ho", 0.6721, 0.1666, 0.9337], ["Ta", 0.3084, 0.3187, 0.7588], ["O", 0.1514, 0.059, 0.7724], ["O", 0.5094, 0.5627, 0.8423], ["O", 0.5415, 0.8721, 0.8213], ["O", 0.8775, 0.6711, 0.656], ["Ta", 0.8301, 0.9832, 0.9363], ["O", 0.892, 0.4652, 0.7813], ["Ho", 0.487, 0.659, 0.8038], ["Ta", 0.968, 0.9117, 0.8635], ["Ho", 0.4565, 0.2262, 0.8089], ["O", 0.8402, 0.6648, 0.9605], ["O", 0.4871, 0.2324, 0.7054], ["Ta", 0.1425, 0.9069, 0.7968], ["O", 0.876, 0.992, 0.7883], ["O", 0.3023, 0.6801, 0.7988], ["O", 0.7186, 0.6923, 0.7605], ["Ho", 0.9089, 0.2333, 0.8678], ["O", 0.4946, 0.9792, 0.6515], ["O", 0.8284, 0.1325, 0.9612], ["O", 0.9992, 0.4981, 0.9617], ["O", 0.4734, 0.4916, 0.655], ["Ho", 0.0653, 0.173, 0.8104], ["O", 0.1484, 0.6538, 0.9144], ["O", 0.9927, 0.9996, 0.6531], ["O", 0.5414, 0.7978, 0.7623], ["O", 0.6874, 0.8397, 0.9582], ["Ho", 0.8421, 0.8205, 0.6785], ["O", 0.4404, 0.273, 0.8608], ["Ho", 0.1403, 0.1671, 0.6808], ["O", 0.3233, 0.6647, 0.6564], ["O", 0.5174, 0.5232, 0.9595], ["Ho", 0.6845, 0.5409, 0.862], ["Ho", 0.0048, 0.797, 0.9299], ["O", 0.9758, 0.3593, 0.9081], ["Ho", 0.6915, 0.4935, 0.9328], ["O", 0.6428, 0.3129, 0.9], ["Ho", 0.3066, 0.7483, 0.7486], ["Ho", 0.2038, 0.4923, 0.6877], ["Ho", 0.8381, 0.3692, 0.6775], ["Ho", 0.8003, 0.0848, 0.7029], ["O", 0.4297, 0.5156, 0.7624], ["O", 0.9175, 0.4543, 0.847], ["O", 0.8069, 0.1804, 0.6574], ["Ta", 0.5307, 0.1677, 0.8719], ["O", 0.1627, 0.3348, 0.6549], ["O", 0.1248, 0.2978, 0.7655], ["O", 0.1416, 0.7802, 0.8266], ["O", 0.508, 0.9973, 0.9596], ["O", 0.5501, 0.5341, 0.9021], ["O", 0.3091, 0.3059, 0.8033], ["Ho", 0.0643, 0.6559, 0.8698], ["Ho", 0.7088, 0.0311, 0.7913], ["O", 0.8912, 0.9005, 0.9052], ["O", 0.3448, 0.2013, 0.6583], ["Ho", 0.8348, 0.5852, 0.7482], ["O", 0.7822, 0.0748, 0.9071], ["O", 0.8569, 0.6104, 0.8992], ["Ho", 0.506, 0.8249, 0.6791], ["O", 0.6763, 0.8357, 0.6542], ["O", 0.2926, 0.3243, 0.7152], ["O", 0.6916, 0.196, 0.8518], ["O", 0.8847, 0.2328, 0.8119], ["Ho", 0.3339, 0.402, 0.8653], ["O", 0.4429, 0.2558, 0.7614], ["Ho", 0.3859, 0.0335, 0.6811], ["O", 0.6355, 0.1968, 0.7909], ["O", 0.3309, 0.6464, 0.957], ["O", 0.5056, 0.7704, 0.9127], ["Ho", 0.3546, 0.8394, 0.9281]]}, "structure_after_r2scan": {"lattice_angstrom": [[9.567, 5.524, 0.0], [-9.567, 5.524, 0.0], [0.0, 0.0, 45.644]], "sites_fractional": [["Ga", 0.0049, 0.5046, 0.6167], ["Ga", 0.1673, 0.8421, 0.6164], ["Ga", 0.9968, 0.0004, 0.6136], ["Ga", 0.1657, 0.3352, 0.6143], ["Ga", 0.3304, 0.6682, 0.6152], ["Ga", 0.3301, 0.1712, 0.6164], ["Ga", 0.4968, 0.5031, 0.6148], ["Ga", 0.668, 0.8348, 0.6139], ["Ga", 0.4985, 0.9985, 0.613], ["Ga", 0.6567, 0.3363, 0.6147], ["Ga", 0.8393, 0.6653, 0.616], ["Ga", 0.8274, 0.1673, 0.6176], ["N", 0.1653, 0.6722, 0.6018], ["N", 0.3332, 0.0067, 0.6011], ["N", 0.1655, 0.1679, 0.6008], ["N", 0.3314, 0.5029, 0.6005], ["N", 0.499, 0.8308, 0.6001], ["N", 0.4931, 0.335, 0.6004], ["N", 0.6699, 0.666, 0.6017], ["N", 0.8313, 0.0054, 0.6008], ["N", 0.664, 0.1708, 0.6014], ["N", 0.8336, 0.4967, 0.6019], ["N", 0.9996, 0.8347, 0.6004], ["N", 0.9967, 0.3345, 0.6021], ["Ga", 0.1663, 0.6675, 0.5586], ["Ga", 0.3328, 0.0011, 0.5583], ["Ga", 0.1672, 0.1669, 0.5581], ["Ga", 0.3333, 0.5006, 0.5579], ["Ga", 0.4997, 0.8324, 0.5577], ["Ga", 0.4986, 0.333, 0.5578], ["Ga", 0.6676, 0.6664, 0.5585], ["Ga", 0.8331, 0.0015, 0.5581], ["Ga", 0.667, 0.1676, 0.5584], ["Ga", 0.8338, 0.4996, 0.5585], ["Ga", 0.0002, 0.8332, 0.5581], ["Ga", 0.9989, 0.3333, 0.5588], ["N", 0.0, 0.5, 0.5438], ["N", 0.1667, 0.8333, 0.5438], ["N", 0.0, 0.0, 0.5438], ["N", 0.1667, 0.3333, 0.5438], ["N", 0.3333, 0.6667, 0.5438], ["N", 0.3333, 0.1667, 0.5438], ["N", 0.5, 0.5, 0.5438], ["N", 0.6667, 0.8333, 0.5438], ["N", 0.5, 0.0, 0.5438], ["N", 0.6667, 0.3333, 0.5438], ["N", 0.8333, 0.6667, 0.5438], ["N", 0.8333, 0.1667, 0.5438], ["Ga", 0.0, 0.5, 0.5009], ["Ga", 0.1667, 0.8333, 0.5009], ["Ga", 0.0, 0.0, 0.5009], ["Ga", 0.1667, 0.3333, 0.5009], ["Ga", 0.3333, 0.6667, 0.5009], ["Ga", 0.3333, 0.1667, 0.5009], ["Ga", 0.5, 0.5, 0.5009], ["Ga", 0.6667, 0.8333, 0.5009], ["Ga", 0.5, 0.0, 0.5009], ["Ga", 0.6667, 0.3333, 0.5009], ["Ga", 0.8333, 0.6667, 0.5009], ["Ga", 0.8333, 0.1667, 0.5009], ["N", 0.1667, 0.6667, 0.4869], ["N", 0.3333, 1.0, 0.4869], ["N", 0.1667, 0.1667, 0.4869], ["N", 0.3333, 0.5, 0.4869], ["N", 0.5, 0.8333, 0.4869], ["N", 0.5, 0.3333, 0.4869], ["N", 0.6667, 0.6667, 0.4869], ["N", 0.8333, 1.0, 0.4869], ["N", 0.6667, 0.1667, 0.4869], ["N", 0.8333, 0.5, 0.4869], ["N", 0.0, 0.8333, 0.4869], ["N", 1.0, 0.3333, 0.4869], ["Ga", 0.1667, 0.6667, 0.444], ["Ga", 0.3333, 1.0, 0.444], ["Ga", 0.1667, 0.1667, 0.444], ["Ga", 0.3333, 0.5, 0.444], ["Ga", 0.5, 0.8333, 0.444], ["Ga", 0.5, 0.3333, 0.444], ["Ga", 0.6667, 0.6667, 0.444], ["Ga", 0.8333, 1.0, 0.444], ["Ga", 0.6667, 0.1667, 0.444], ["Ga", 0.8333, 0.5, 0.444], ["Ga", 0.0, 0.8333, 0.444], ["Ga", 1.0, 0.3333, 0.444], ["N", 0.0, 0.5, 0.43], ["N", 0.1667, 0.8333, 0.43], ["N", 0.0, 0.0, 0.43], ["N", 0.1667, 0.3333, 0.43], ["N", 0.3333, 0.6667, 0.43], ["N", 0.3333, 0.1667, 0.43], ["N", 0.5, 0.5, 0.43], ["N", 0.6667, 0.8333, 0.43], ["N", 0.5, 0.0, 0.43], ["N", 0.6667, 0.3333, 0.43], ["N", 0.8333, 0.6667, 0.43], ["N", 0.8333, 0.1667, 0.43], ["Ga", 0.0, 0.5, 0.3871], ["Ga", 0.1667, 0.8333, 0.3871], ["Ga", 0.0, 0.0, 0.3871], ["Ga", 0.1667, 0.3333, 0.3871], ["Ga", 0.3333, 0.6667, 0.3871], ["Ga", 0.3333, 0.1667, 0.3871], ["Ga", 0.5, 0.5, 0.3871], ["Ga", 0.6667, 0.8333, 0.3871], ["Ga", 0.5, 0.0, 0.3871], ["Ga", 0.6667, 0.3333, 0.3871], ["Ga", 0.8333, 0.6667, 0.3871], ["Ga", 0.8333, 0.1667, 0.3871], ["N", 0.1667, 0.6667, 0.3731], ["N", 0.3333, 1.0, 0.3731], ["N", 0.1667, 0.1667, 0.3731], ["N", 0.3333, 0.5, 0.3731], ["N", 0.5, 0.8333, 0.3731], ["N", 0.5, 0.3333, 0.3731], ["N", 0.6667, 0.6667, 0.3731], ["N", 0.8333, 1.0, 0.3731], ["N", 0.6667, 0.1667, 0.3731], ["N", 0.8333, 0.5, 0.3731], ["N", 0.0, 0.8333, 0.3731], ["N", 1.0, 0.3333, 0.3731], ["H", 0.3333, 1.0, 0.3507], ["H", 0.1667, 0.1667, 0.3507], ["H", 0.3333, 0.5, 0.3507], ["H", 0.5, 0.8333, 0.3507], ["H", 0.6667, 0.6667, 0.3507], ["H", 0.6667, 0.1667, 0.3507], ["H", 0.8333, 0.5, 0.3507], ["H", 0.0, 0.8333, 0.3507], ["H", 1.0, 0.3333, 0.3507], ["Ga", 0.9982, 0.4966, 0.0005], ["Ga", 0.1694, 0.832, 0.9969], ["Ga", 0.9993, 0.9955, 0.9985], ["Ga", 0.1643, 0.3347, 0.9977], ["Ga", 0.3325, 0.6601, 0.9979], ["Ga", 0.3345, 0.1649, 0.0067], ["Ga", 0.5022, 0.5016, 0.9992], ["Ga", 0.669, 0.8305, 0.9992], ["Ga", 0.503, 0.9966, 0.999], ["Ga", 0.6703, 0.3294, 0.0002], ["Ga", 0.8347, 0.6639, 0.9991], ["Ga", 0.835, 0.1611, 0.0005], ["N", 0.1693, 0.6659, 0.0128], ["N", 0.3354, 0.9978, 0.0136], ["N", 0.166, 0.1662, 0.0123], ["N", 0.3336, 0.4963, 0.0133], ["N", 0.4997, 0.8274, 0.0128], ["N", 0.5022, 0.3337, 0.0135], ["N", 0.6687, 0.6653, 0.0138], ["N", 0.835, 0.9948, 0.0144], ["N", 0.6679, 0.1621, 0.0143], ["N", 0.8331, 0.4979, 0.0145], ["N", 0.0037, 0.8321, 0.0128], ["N", 0.9988, 0.3296, 0.0143], ["Ga", 0.1675, 0.6669, 0.0559], ["Ga", 0.3334, 0.9974, 0.0571], ["Ga", 0.1643, 0.1669, 0.0568], ["Ga", 0.3332, 0.4999, 0.0562], ["Ga", 0.4999, 0.8319, 0.056], ["Ga", 0.5021, 0.3356, 0.0572], ["Ga", 0.6676, 0.6672, 0.0565], ["Ga", 0.8332, 0.999, 0.0568], ["Ga", 0.667, 0.1659, 0.0567], ["Ga", 0.8338, 0.5004, 0.0568], ["Ga", 0.0006, 0.833, 0.0559], ["Ga", 0.9996, 0.3329, 0.0567], ["N", 0.0, 0.5, 0.0709], ["N", 0.1667, 0.8333, 0.0709], ["N", 0.0, 0.0, 0.0709], ["N", 0.1667, 0.3333, 0.0709], ["N", 0.3333, 0.6667, 0.0709], ["N", 0.3333, 0.1667, 0.0709], ["N", 0.5, 0.5, 0.0709], ["N", 0.6667, 0.8333, 0.0709], ["N", 0.5, 0.0, 0.0709], ["N", 0.6667, 0.3333, 0.0709], ["N", 0.8333, 0.6667, 0.0709], ["N", 0.8333, 0.1667, 0.0709], ["Ga", 0.0, 0.5, 0.1138], ["Ga", 0.1667, 0.8333, 0.1138], ["Ga", 0.0, 0.0, 0.1138], ["Ga", 0.1667, 0.3333, 0.1138], ["Ga", 0.3333, 0.6667, 0.1138], ["Ga", 0.3333, 0.1667, 0.1138], ["Ga", 0.5, 0.5, 0.1138], ["Ga", 0.6667, 0.8333, 0.1138], ["Ga", 0.5, 0.0, 0.1138], ["Ga", 0.6667, 0.3333, 0.1138], ["Ga", 0.8333, 0.6667, 0.1138], ["Ga", 0.8333, 0.1667, 0.1138], ["N", 0.1667, 0.6667, 0.1278], ["N", 0.3333, 1.0, 0.1278], ["N", 0.1667, 0.1667, 0.1278], ["N", 0.3333, 0.5, 0.1278], ["N", 0.5, 0.8333, 0.1278], ["N", 0.5, 0.3333, 0.1278], ["N", 0.6667, 0.6667, 0.1278], ["N", 0.8333, 1.0, 0.1278], ["N", 0.6667, 0.1667, 0.1278], ["N", 0.8333, 0.5, 0.1278], ["N", 0.0, 0.8333, 0.1278], ["N", 1.0, 0.3333, 0.1278], ["Ga", 0.1667, 0.6667, 0.1707], ["Ga", 0.3333, 1.0, 0.1707], ["Ga", 0.1667, 0.1667, 0.1707], ["Ga", 0.3333, 0.5, 0.1707], ["Ga", 0.5, 0.8333, 0.1707], ["Ga", 0.5, 0.3333, 0.1707], ["Ga", 0.6667, 0.6667, 0.1707], ["Ga", 0.8333, 1.0, 0.1707], ["Ga", 0.6667, 0.1667, 0.1707], ["Ga", 0.8333, 0.5, 0.1707], ["Ga", 0.0, 0.8333, 0.1707], ["Ga", 1.0, 0.3333, 0.1707], ["N", 0.0, 0.5, 0.1847], ["N", 0.1667, 0.8333, 0.1847], ["N", 0.0, 0.0, 0.1847], ["N", 0.1667, 0.3333, 0.1847], ["N", 0.3333, 0.6667, 0.1847], ["N", 0.3333, 0.1667, 0.1847], ["N", 0.5, 0.5, 0.1847], ["N", 0.6667, 0.8333, 0.1847], ["N", 0.5, 0.0, 0.1847], ["N", 0.6667, 0.3333, 0.1847], ["N", 0.8333, 0.6667, 0.1847], ["N", 0.8333, 0.1667, 0.1847], ["Ga", 0.0, 0.5, 0.2276], ["Ga", 0.1667, 0.8333, 0.2276], ["Ga", 0.0, 0.0, 0.2276], ["Ga", 0.1667, 0.3333, 0.2276], ["Ga", 0.3333, 0.6667, 0.2276], ["Ga", 0.3333, 0.1667, 0.2276], ["Ga", 0.5, 0.5, 0.2276], ["Ga", 0.6667, 0.8333, 0.2276], ["Ga", 0.5, 0.0, 0.2276], ["Ga", 0.6667, 0.3333, 0.2276], ["Ga", 0.8333, 0.6667, 0.2276], ["Ga", 0.8333, 0.1667, 0.2276], ["N", 0.1667, 0.6667, 0.2416], ["N", 0.3333, 1.0, 0.2416], ["N", 0.1667, 0.1667, 0.2416], ["N", 0.3333, 0.5, 0.2416], ["N", 0.5, 0.8333, 0.2416], ["N", 0.5, 0.3333, 0.2416], ["N", 0.6667, 0.6667, 0.2416], ["N", 0.8333, 1.0, 0.2416], ["N", 0.6667, 0.1667, 0.2416], ["N", 0.8333, 0.5, 0.2416], ["N", 0.0, 0.8333, 0.2416], ["N", 1.0, 0.3333, 0.2416], ["H", 0.3333, 1.0, 0.264], ["H", 0.1667, 0.1667, 0.264], ["H", 0.3333, 0.5, 0.264], ["H", 0.5, 0.8333, 0.264], ["H", 0.6667, 0.6667, 0.264], ["H", 0.6667, 0.1667, 0.264], ["H", 0.8333, 0.5, 0.264], ["H", 0.0, 0.8333, 0.264], ["H", 1.0, 0.3333, 0.264], ["O", 0.5914, 0.5188, 0.7114], ["Ta", 0.1109, 0.4698, 0.9331], ["O", 0.6821, 0.8188, 0.7109], ["Ho", 0.604, 0.1797, 0.7398], ["O", 0.784, 0.1362, 0.747], ["Ho", 0.0727, 0.7071, 0.6869], ["O", 0.9115, 0.0313, 0.8535], ["O", 0.0188, 0.5104, 0.6597], ["O", 0.6652, 0.3162, 0.9605], ["O", 0.0828, 0.8477, 0.8824], ["O", 0.5674, 0.0106, 0.7085], ["O", 0.0, 0.2814, 0.7033], ["Ta", 0.3443, 0.8145, 0.8263], ["O", 0.1106, 0.5608, 0.7258], ["O", 0.183, 0.8711, 0.6563], ["O", 0.2952, 0.7212, 0.861], ["Ta", 0.4518, 0.5916, 0.9265], ["Ta", 0.4823, 0.3646, 0.6838], ["O", 0.4742, 0.0215, 0.9013], ["O", 0.1233, 0.2925, 0.8494], ["O", 0.1496, 0.3525, 0.9585], ["O", 0.9854, 0.7465, 0.7742], ["O", 0.9874, 0.99, 0.9577], ["O", 0.8201, 0.7267, 0.8458], ["O", 0.3057, 0.9017, 0.7836], ["Ta", 0.8002, 0.3376, 0.8135], ["O", 0.0865, 0.9713, 0.8287], ["O", 0.7909, 0.3743, 0.723], ["Ho", 0.9774, 0.3465, 0.747], ["O", 0.2811, 0.4744, 0.9072], ["O", 0.9228, 0.7278, 0.7154], ["O", 0.9532, 0.0042, 0.7101], ["O", 0.3942, 0.6392, 0.7139], ["O", 0.6587, 0.391, 0.8214], ["Ho", 0.9258, 0.8957, 0.7509], ["O", 0.6341, 0.3555, 0.6553], ["O", 0.1856, 0.8456, 0.957], ["O", 0.4079, 0.0171, 0.8379], ["Ta", 0.5655, 0.663, 0.7345], ["O", 0.2714, 0.8422, 0.7114], ["Ho", 0.6658, 0.1545, 0.9331], ["Ta", 0.3084, 0.3028, 0.7599], ["O", 0.1388, 0.0302, 0.7715], ["O", 0.4966, 0.536, 0.8404], ["O", 0.5367, 0.8559, 0.8202], ["O", 0.8767, 0.6666, 0.6556], ["Ta", 0.8288, 0.9759, 0.9361], ["O", 0.8837, 0.4433, 0.7797], ["Ho", 0.4882, 0.6486, 0.8031], ["Ta", 0.9506, 0.889, 0.8628], ["Ho", 0.4566, 0.2052, 0.808], ["O", 0.8357, 0.6541, 0.9592], ["O", 0.5135, 0.227, 0.7024], ["Ta", 0.1306, 0.8805, 0.7961], ["O", 0.8681, 0.9746, 0.7872], ["O", 0.3005, 0.6611, 0.7981], ["O", 0.7112, 0.6768, 0.7605], ["Ho", 0.9078, 0.2207, 0.8666], ["O", 0.4871, 0.9701, 0.6522], ["O", 0.8224, 0.1256, 0.9607], ["O", 0.996, 0.4889, 0.9606], ["O", 0.4804, 0.4861, 0.6552], ["Ho", 0.0556, 0.1484, 0.8097], ["O", 0.1464, 0.6491, 0.9141], ["O", 0.9886, 0.9966, 0.6536], ["O", 0.5352, 0.7845, 0.7615], ["O", 0.6846, 0.8333, 0.958], ["Ho", 0.8391, 0.8135, 0.6782], ["O", 0.4363, 0.2572, 0.8596], ["Ho", 0.1221, 0.1646, 0.6825], ["O", 0.3194, 0.6591, 0.6557], ["O", 0.516, 0.5151, 0.9587], ["Ho", 0.6725, 0.5187, 0.8609], ["Ho", 0.0, 0.7797, 0.9283], ["O", 0.9849, 0.3584, 0.9054], ["Ho", 0.6871, 0.482, 0.9317], ["O", 0.6361, 0.2987, 0.8995], ["Ho", 0.3021, 0.7328, 0.7473], ["Ho", 0.1937, 0.4884, 0.6858], ["Ho", 0.8113, 0.3581, 0.6759], ["Ho", 0.7971, 0.0722, 0.7025], ["O", 0.4221, 0.4989, 0.7626], ["O", 0.9179, 0.4394, 0.8454], ["O", 0.8045, 0.176, 0.6581], ["Ta", 0.5264, 0.1518, 0.8713], ["O", 0.1657, 0.3331, 0.6542], ["O", 0.1222, 0.2754, 0.7633], ["O", 0.1338, 0.7577, 0.8265], ["O", 0.5032, 0.9895, 0.9593], ["O", 0.5454, 0.5218, 0.901], ["O", 0.3007, 0.2751, 0.8018], ["Ho", 0.0607, 0.6378, 0.8693], ["Ho", 0.7028, 0.0146, 0.7901], ["O", 0.8857, 0.8865, 0.9053], ["O", 0.3289, 0.1862, 0.6596], ["Ho", 0.8221, 0.5646, 0.7475], ["O", 0.7855, 0.0709, 0.9066], ["O", 0.8496, 0.5934, 0.898], ["Ho", 0.5022, 0.8153, 0.6791], ["O", 0.6755, 0.834, 0.6543], ["O", 0.3124, 0.3086, 0.712], ["O", 0.6883, 0.183, 0.8515], ["O", 0.8783, 0.2116, 0.8117], ["Ho", 0.3275, 0.3847, 0.8655], ["O", 0.4425, 0.2377, 0.7602], ["Ho", 0.3776, 0.0206, 0.6819], ["O", 0.6311, 0.1771, 0.79], ["O", 0.3285, 0.6395, 0.9564], ["O", 0.5036, 0.7628, 0.9122], ["Ho", 0.3529, 0.8303, 0.9284]]}, "definitions": "The barrier for holes is the channel's valence edge less the insulator's, and that for electrons is the insulator's conduction edge less the channel's. By our own rule, the glass's valence edge passes over one filled level for every 20 anions, which in oxides usually puts it 0.2 to 0.7 eV under the highest, and with nitrogen can put it further. Its conduction edge passes over up to as many empty levels that are spread over fewer than ten atoms.", "run_times": ["r²SCAN and HSE06 on the channel's crystal in our DFT code (4 atoms): 11 s on 16 vCPUs (Intel Xeon).", "melt, quench and vibrations of the glass with PET-MAD, 6 runs (95 atoms): 1,827 to 1,907 s each on 4 vCPUs (AMD EPYC).", "r²SCAN relaxation of the glass in our DFT code, 6 runs (95 atoms): 103 to 598 s each on 16 vCPUs (AMD EPYC).", "levels of the glass in our DFT code, once with HSE06 and twice with dielectric-dependent PBE0, 6 runs (95 atoms): 207 to 459 s each on 16 vCPUs (AMD EPYC, Intel Xeon).", "melt and quench of the insulator on the channel with PET-MAD, 10 runs (278 atoms): 1,091 to 1,837 s each on 16 vCPUs (AMD EPYC, Intel Xeon).", "r²SCAN relaxation of the stack in our DFT code, 10 runs (368 atoms): 366 to 1,556 s each on 16 vCPUs (AMD EPYC, Intel Xeon)."]}